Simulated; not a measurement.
{"formula": "Li3YBi2", "space_group": "P-3m1", "property": "electric field gradients and quadrupole couplings", "method": {"name": "r²SCAN", "program": "dft", "known_error": "In our tests on 74 crystals, 83 quadrupole couplings of various elements lay typically 10% from the measured ones, and within 25% four times in five, though small ones can be far off."}, "notes": ["The gradients are for atoms at rest. Vzz is the tensor's principal value of largest size. A coupling is the size of eQVzz/h, for the isotope's tabulated quadrupole moment Q (Stone, IAEA, INDC(NDS)-0833, 2021, and for Bi arXiv:2503.19488). A site's number counts its element's sites in the structure's order. The gradients are calculated with harder PAW data than usual, which can change the gradients at elements other than Bi by about a tenth.", "Spin–orbit coupling is left out, which can move the gradients at and beside Bi. In our tests it moved some heavy elements' by next to nothing, and Bi's in Bi₂Se₃ by over half."], "caution": "Some of these results are doubtful; see the notes after them.", "values": {"sites": {"Li1": {"Vzz_1e21_V_per_m2": -0.02}, "Li2": {"Vzz_1e21_V_per_m2": 0.01}, "Y": {"Vzz_1e21_V_per_m2": -1.31, "asymmetry": 0.0}, "Bi": {"Vzz_1e21_V_per_m2": 1.45, "asymmetry": 0.0, "Vzz_axis": "along c (towards a neighbouring Li)", "isotope": "209Bi", "quadrupole_coupling_size_MHz": 14.8, "highest_NQR_line_MHz": 2.47}}}, "structure": {"cell": {"a": 4.633, "c": 7.323}, "sites": [["Li", "1a", 0, 0, 0], ["Li", "2d", "1/3", "2/3", 0.1478], ["Y", "1b", 0, 0, 0.5], ["Bi", "2d", "1/3", "2/3", 0.7472]], "relaxed_in": "r²SCAN", "starting_structure": "a calculated one from the Materials Project"}, "ground_state": {"method": "r²SCAN", "program": "dft", "energy_above_hull_meV_per_atom": 0, "magnetic_order": "none"}, "notes_on_the_results": {"notes": ["By Löwdin's projections, Bi's p orbital along the axis of Vzz holds 1.49 electrons, and the two across it 1.48 each on average. These counts move charge from anions to cations, so they compare only between sites with like neighbours, and to about 0.03 electron. In our tests an imbalance of under 0.2 electron followed the gradient poorly.", "At Li1, Li2 and Y, a coarser mesh of k-points may change the gradient by up to a quarter, or by 0.04 × 10²¹ V/m² where it is small.", "At Li1 the asymmetry comes out as 0.00, and 7Li's coupling and highest NQR line as 0.018 and 0.009 MHz. Only Vzz is given as a value, and it shows only that the gradient is near zero, since in a metal so small a one may be mostly the k-mesh's noise.", "At Li2 the asymmetry comes out as 0.00, and 7Li's coupling and highest NQR line as 0.013 and 0.007 MHz. Only Vzz is given as a value, and it shows only that the gradient is near zero, since in a metal so small a one may be mostly the k-mesh's noise.", "The remaining notes are on the crystal's structure and ground state.", "The ground state's bands, in r²SCAN, touch or overlap only slightly, and that functional can close a real gap.", "Spin–orbit coupling takes the ground state's density of states at the Fermi level from 0.02 to 0.07 per eV per atom."]}, "run_times": {"this_property": ["r²SCAN single point with electric field gradients (6 atoms, 3,300 k-points, 800 eV cutoff): 17 s on 16 vCPUs (AMD EPYC).", "r²SCAN single point with electric field gradients (6 atoms, 1,728 k-points, 800 eV cutoff): 23 s on 4 vCPUs (AMD EPYC).", "r²SCAN single point (6 atoms, 756 k-points): 8 s on 4 vCPUs (AMD EPYC).", "Together these used 6.6 vCPU-minutes."]}}